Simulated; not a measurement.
{"formula": "Cs2CrO4", "space_group": "Pnma", "property": "relaxed structure and ground state", "method": {"name": "r²SCAN+D4", "program": "dft", "in_general": "The crystal is relaxed with density functional theory in a plane-wave PAW code, using r²SCAN+D4, with spin. That is r²SCAN, a meta-GGA functional, with the D4 correction for dispersion forces. DFT starts from a learned potential's guess (PET-MAD or PET-OMat) where that lies near the starting structure, and from the starting structure too where the guess goes far. A few collinear magnetic orders are tried wherever a moment survives, and the relaxation keeps the starting symmetry unless such an order lowers it. All this is at 0 K, for perfectly ordered crystals, without zero-point energy, spin–orbit coupling or a Hubbard U. D4 adds an attraction between pairs of atoms, whose strength goes by their elements, their numbers of neighbours and their estimated charges, and a term for triples. For many elements the pairs' strength can change abruptly with the number of neighbours, which put steps of up to 40 meV per atom in the energies of their measured crystals as we scaled the cells. Such steps turned up with Be, Na, Mg, K, Ca, Cr, Mn, Fe, Co, Ni, Rb, Sr, Tc, Ru, Pd, In, Sn, Cs, Ba, Eu, Re, Os, Tl and Pb, though seldom with some of them. Smaller ones, of up to about 7 meV per atom, also turned up with some of the other elements, most often Mo and W."}, "notes": ["The dispersion term of r²SCAN+D4 can change abruptly with an atom's number of neighbours. As we scaled measured crystals' cells, this put steps of up to 41 meV per atom in the energies of some with Cr, and of up to 5 meV per atom in the energies of some with Cs. We didn't check this crystal or its elements' references for such a step. One could make its cell and energy wrong."], "structure": {"cell": {"a": 8.413, "b": 6.268, "c": 11.165}, "sites": [["Cs", "4c", 0.0158, 0.25, 0.1951], ["Cs", "4c", 0.3315, 0.25, 0.9098], ["Cr", "4c", 0.2644, 0.25, 0.5799], ["O", "4c", 0.2077, 0.25, 0.4388], ["O", "4c", 0.4589, 0.25, 0.588], ["O", "8d", 0.194, 0.0354, 0.6456]], "relaxed_in": "r²SCAN+D4", "starting_structure": "a measured one from the Crystallography Open Database", "before_relaxation": {"space_group": "Pnma", "cell": {"a": 8.363, "b": 6.226, "c": 11.135}, "sites": [["Cs", "4c", 0.019, 0.25, 0.2], ["Cs", "4c", 0.322, 0.25, 0.917], ["Cr", "4c", 0.242, 0.25, 0.583], ["O", "4c", 0.178, 0.25, 0.447], ["O", "4c", 0.433, 0.25, 0.583], ["O", "8d", 0.178, 0.039, 0.65]]}}, "values": {"volume_Å3_per_atom": 21.03, "density_g_per_cm3": 4.31, "formation_energy_eV_per_atom": -2.189, "band_gap_eV": 3.49, "least_direct_gap_eV": 3.51, "magnetic_order": "none"}, "measured": ["Measured at an unlisted temperature: a = 8.363 Å, b = 6.226 Å and c = 11.135 Å (Miller, Zeitschrift für Kristallographie, 1938; COD 1010443). Cells that old were often given in kX units, and so may be 0.2% too short. The relaxed volume is 1.6% larger. In the measured cell, the relaxed fractional coordinates put every atom within 0.27 Å of its measured place."], "notes_on_the_results": {"notes": ["Relaxed Cs₂CrO₄: space group Pnma, 28 atoms in the primitive cell, 21.03 Å³ per atom, 4.31 g/cm³", "Neighbours: Cs1 has 9 O at 2.99 to 3.36 Å. Cs2 has 11 O at 3.13 to 3.75 Å and 4 Cr (1 at 3.64, 1 at 3.73 and 2 at 3.75 Å) [2 more O at 4.44 Å]. Cr has 4 O (3 at 1.64 and 1 at 1.65 Å) [CrO₄ tetrahedron]. O1 has 1 Cr at 1.65 Å and 5 Cs (4 at 2.99 to 3.17 and 1 at 3.59 Å). O2 has 1 Cr at 1.64 Å and 5 Cs at 3.13 to 3.75 Å. O3 has 1 Cr at 1.64 Å and 5 Cs at 3.08 to 3.44 Å.", "DFT ends in this structure both from the starting structure and from a learned potential's guess.", "Formation energy: −2.189 eV per atom, from bcc Cs (space group Im-3m), antiferromagnetic bcc Cr (space group Im-3m) and O₂ molecules.", "Magnetism: no moments survive from a start with parallel spins.", "Band gap (r²SCAN+D4): 3.49 eV, indirect, from a point near k = (0, 0.3, 0) to Γ. The least direct gap is 3.51 eV, at Γ. Here k is in the reciprocal axes of the conventional cell."]}, "run_times": {"this_calculation": ["The learned potential PET-OMat, first guess at the structure, which DFT may not use (28 atoms): 9 s on 4 vCPUs (AMD EPYC).", "r²SCAN+D4 single point, 2 runs (28 atoms, spin-polarised): 77 s (18 k-points) and 79 s (16 k-points) on 4 vCPUs (AMD EPYC).", "r²SCAN+D4 single point (28 atoms, 72 k-points): 9 s on 16 vCPUs (AMD EPYC).", "r²SCAN+D4 relaxation, 2 runs (28 atoms, 5 steps): 6 s (12 k-points) and 7 s (18 k-points) on 16 vCPUs (AMD EPYC).", "r²SCAN+D4 single point with band energies, 2 runs (28 atoms, 16 k-points): 7 s (bands at 26 k-points) and 32 s (bands at 55 k-points) on 16 vCPUs.", "r²SCAN+D4 single point with band energies (28 atoms, 16 k-points, bands at 7 k-points): 21 s on 4 vCPUs (AMD EPYC).", "Together these used 29 vCPU-minutes."]}}